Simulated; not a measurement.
{"formula": "YWN3", "space_group": "Ama2", "property": "surface energy and band edges", "of": {"face": "(1 2 0)", "termination": "Y, with N at 0.16 Å beneath it as cut"}, "method": {"name": "r²SCAN on a slab", "program": "dft"}, "notes": ["The cut breaks 13.5 Y–N (2.37 to 2.58 Å) and 4.5 W–N (1.99 Å) bonds per nm², for the two new faces together.", "The slab is bare and stoichiometric. A learned potential (PET-OMat) chose its cut and starting positions, from which r²SCAN relaxed it, with its middle held.", "The values leave out spin–orbit coupling.", "The remaining notes are on the crystal's structure and ground state.", "The gap in r²SCAN is typically 20 to 30% too narrow, by our tests."], "caution": "Some of these results are doubtful; see the notes after them.", "structure": {"cell": {"a": 3.746, "b": 14.556, "c": 5.427}, "sites": [["Y", "4b", 0.25, 0.1704, 0], ["W", "4b", 0.25, 0.4117, 0.0486], ["N", "4b", 0.25, 0.0553, 0.6384], ["N", "4b", 0.25, 0.3033, 0.2284], ["N", "4b", 0.25, 0.3827, 0.7273]], "relaxed_in": "r²SCAN", "starting_structure": "a calculated one from the Materials Project", "slab": {"atoms": 60, "thickness_A": 20.0, "surface_cell": {"a": 5.43, "b": 8.62, "gamma": 71.7}}}, "values": {"surface_energy_J_per_m2": null, "ionisation_energy_eV": null, "electron_affinity_eV": null}, "ground_state": {"method": "r²SCAN", "program": "dft", "energy_above_hull_meV_per_atom": 35, "magnetic_order": "none"}, "notes_on_the_results": {"notes": ["More than 3.5 Å below the face, neighbouring atoms move 0.6 Å against each other as the slab relaxes, so it may no longer be a piece of this crystal. So its figures are unreliable, and none is given as a value.", "The remaining notes are on the crystal's structure and ground state.", "The crystal lies 35 meV per atom above another structure of this formula, one from our own calculations in space group Pnma."], "on_the_method": {"known_error": "None applies, since it gives no value."}}, "run_times": {"this_property": ["The learned potential PET-OMat, first guess at the structure, which DFT may not use (10 atoms): 10 s on 4 vCPUs (AMD EPYC).", "The learned potential PET-OMat, screening and relaxations of candidate slabs, 3 runs (at most 128 atoms): from 56 s (1 face) to 9.7 min (13 faces) on 16 vCPUs, summing to 15 min.", "r²SCAN relaxation in a fixed cell (20 atoms, 15 k-points, cell with vacuum, 6 steps): 24 s on 4 vCPUs (AMD EPYC).", "r²SCAN relaxation in a fixed cell, 5 runs (cell with vacuum): from 15 s (30 atoms, 9 k-points, 6 steps) to 67 s (60 atoms, 9 k-points, 8 steps) on 16 vCPUs (AMD EPYC), summing to 2.5 min.", "r²SCAN single point, 8 runs: from 10 s (10 atoms, 96 k-points) to 40 s (30 atoms, 24 k-points, cell with vacuum) on 4 vCPUs (AMD EPYC), summing to 2.8 min.", "r²SCAN single point, 3 runs (16 k-points, cell with vacuum): from 18 s (50 atoms) to 30 s (60 atoms) on 16 vCPUs (AMD EPYC), summing to 66 s.", "r²SCAN single point with band energies, 3 runs (cell with vacuum): from 23 s (30 atoms, 24 k-points, bands at 33 k-points) to 69 s (50 atoms, 16 k-points, bands at 26 k-points) on 16 vCPUs (AMD EPYC), summing to 2.5 min.", "r²SCAN single point with band energies, 2 runs (10 atoms, bands at 1 k-point): 8 s (48 k-points) and 11 s (90 k-points) on 4 vCPUs (AMD EPYC).", "HSE06 single point with band energies (10 atoms, 90 k-points, bands at 2 k-points): 20 s on 16 vCPUs (AMD EPYC).", "HSE06 single point, 2 runs (cell with vacuum): 22 s (20 atoms, 12 k-points) and 53 s (30 atoms, 9 k-points) on 16 vCPUs (AMD EPYC).", "Together these used 6.2 vCPU-hours.", "These runs were for 3 cuts of its faces together."]}}